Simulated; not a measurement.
{"formula": "Sc2O3", "space_group": "Ia-3", "property": "point defect", "of": {"defect": "Zr on Sc's site", "site": ["Sc", "8a", 0, 0, 0]}, "method": {"name": "r²SCAN supercell at one k-point, searched from several starting structures in PBEsol, corrected for its size, and set against HSE06's band edges, with the energies of the states that are stable or nearly so from a larger supercell of 160 atoms", "program": "VASP 6.6.1, with our DFT code for the band edges and the permittivity, and pydefect 0.10.1 for the correction", "known_error": "Twenty donors' levels were 0.15 eV from measured ones on average, but the seven deeper than 0.1 eV were 0.4 off and the worst 1.4; formation energies were 0.5 eV off for Schottky and Frenkel pairs, nearly all in halides, and a like calculation of neutral oxygen vacancies was 0.8 eV off; those tests had no larger supercell."}, "notes": ["Where Zr has a partly filled d or f shell, its levels are less sure, since r²SCAN misplaces such a shell.", "The remaining notes are on the crystal's structure and ground state.", "The gap in r²SCAN is typically 20 to 30% too narrow, by our tests."], "caution": "Some of these results are doubtful; see the notes after them.", "values": {"host_band_gap_eV": 5.7, "stable_charges": [1, 0, -1], "transition_levels": [{"charges": "+1/0", "above_valence_band_eV": 4.91, "below_conduction_band_eV": 0.78, "kind": "electron localised at the defect"}, {"charges": "0/-1", "above_valence_band_eV": null, "below_conduction_band_eV": null}], "formation_energy_with_fermi_level_at_valence_band_top_eV": {"+1": -4.22, "0": 0.69, "-1": 5.81}, "formation_energy_with_fermi_level_in_mid_gap_eV": -1.37, "growth_for_these_energies": {"favours_the_defect": "most", "chemical_potentials_from_elements_at_0_K_eV": {"Zr": -0.4, "Sc": -1.52}, "in_equilibrium_with": ["solid ZrO (structure by analogy)", "solid ZrO₂ from the Materials Project"]}, "unpaired_electrons": {"+1": 0, "0": 1, "-1": 0}, "capture_of_a_carrier": {"charge_before": 0, "captures": "hole", "zero_phonon_line_eV": 4.91, "relaxation_energy_eV": 0.89, "mean_phonon_energy_meV": 71, "huang_rhys_factor": 12.6, "classical_barrier_to_nonradiative_capture_eV": 4.52, "emission_peak_if_radiative_eV": 4.02, "emission_width_at_300_K_eV": 0.63}}, "structure": {"cell": {"a": 9.836}, "sites": [["Sc", "8a", 0, 0, 0], ["Sc", "24d", 0.2859, 0, 0.25], ["O", "48e", 0.0955, 0.1415, 0.6312]], "relaxed_in": "r²SCAN", "starting_structure": "a measured one from the Crystallography Open Database"}, "ground_state": {"method": "r²SCAN", "program": "our DFT code", "energy_above_hull_meV_per_atom": 0, "magnetic_order": "none"}, "notes_on_the_results": {"notes": ["Charges from +1 to −1 were calculated, in a supercell of 80 atoms whose images lie 9.8 Å apart. There, at one mean-value k-point, away from Γ, VASP relaxed 20 defect structures with PBEsol, and then, with r²SCAN, the best at each charge that the defect held. A relaxation stops, often at its first step in the second functional, once it is predicted to gain under 4 meV more in the first or 8 meV in the second, and that gain is counted. One that runs out of steps may have up to 50 meV left. The size correction (after Kumagai and Oba) uses a static permittivity of 15.6. Each of two sites of Sc had its own search through the charges. The numbers here are for the site Sc1, on which the defect costs least in r²SCAN, to within 0.05 eV, at a charge of 0.", "Aligned by the mean electrostatic potential, HSE06's valence-band top lies 0.68 eV below r²SCAN's, and its conduction-band bottom 0.57 eV above r²SCAN's, whose gap is 4.45 eV with the supercell's settings. Unless it is said below, a deep level stays put while those edges move, so its depth changes by that edge's shift.", "With r²SCAN, VASP also relaxed the states that are stable or nearly so in a larger supercell, of 160 atoms whose images lie 13.9 Å apart, and corrected them likewise. That changed their energies by +0.01 eV at +1, −0.01 eV at 0, −0.01 eV at 0 with the electron trapped and −0.02 eV at −1. The results include those changes, while the structures, the relaxation that follows a capture and any other state's energy are the first cell's. Counting from the valence-band top, the first cell alone gave (+1/0) at 4.93 eV; (0/−1) at 5.12 eV.", "At the level (+1/0) the electron is localised on a single Zr (one with 6 O neighbours). Its energy is taken from the orbital that it fills, in the distorted cell with that orbital empty, since r²SCAN would spread it out, and moves with the conduction-band bottom from r²SCAN to HSE06. The level (0/−1) isn't settled, since if the localised electron comes out too deep, it comes out too near the conduction band. The crossing (+1/−1) doesn't depend on that, and lies 5.01 eV above the valence-band top.", "At a charge of +1, it has 6 O at 2.10 Å, where Sc had 6 O at 2.12 Å. At a charge of −1, it has 6 O at 2.10 to 2.24 Å, where Sc had 6 O at 2.12 Å, and lies 0.3 Å off the site. At a charge of 0 the defect has the localised electron. 68% of its orbital is on one Zr. The Zr's 6 bonds to O, of 2.10 Å, lengthen by 0.07 Å.", "At a charge of 0 the defect can capture a hole from the valence-band top, which frees 4.91 eV. The atoms then move, by 1.3 amu^½ Å in mass-weighted distance, and give 0.89 eV to phonons, so the emission peaks at 4.02 eV. Of that relaxation, 0.34 eV is the correction for the cell's size, mostly for the ions' polarisation beyond it. The motion and its forces are only those within the cell. By the forces that set off that motion, the phonons' mean energy is 71 meV, and so the Huang–Rhys factor is 13. That makes the band 0.59 eV wide at half its height in the cold, and 0.63 eV at 300 K. The two states' parabolas cross 4.5 eV up, which is the classical barrier to capture without light. Any error in HSE06's gap passes into these energies. Stiff modes rule the phonons' mean energy, so the Huang–Rhys factor is a lower bound. The hole is taken from its band's edge, though by this method it first traps itself in this crystal, by 0.44 eV, which would lower the zero-phonon line by as much. In our tests in GaN, this method's emission peaks were 0.15 to 0.9 eV too low.", "The levels on the other site are only for information, and are from r²SCAN's energies in the first supercell, counted from HSE06's valence-band top. On Sc2 it costs 0.15 eV less in mid-gap, and has (+1/−1) at 5.09 eV.", "Whether the perfect crystal traps an electron as deeply isn't known.", "These numbers aren't settled, and are only for information. Counted from the valence-band top, the runs put the level (0/−1) at 5.12 eV.", "O₂ is taken as no richer than at 1000 K and 1 bar, and all else is at 0 K. With the Fermi level less than 4.22 eV above the valence-band top its energy is below zero, so it would form until it had pushed the Fermi level back.", "The charge 0 is stable by only 0.10 eV, which is within this method's error, so it may not be stable at all. Only the nearest neighbours are listed, so longer bonds may be left out. An element's sites are numbered in the order in which the structure lists them. HSE06 often makes so wide a gap too narrow, by a few tenths of an eV or, in the widest, by over 2 eV, so levels may lie further from one edge or both than is given, and one just inside the true gap may be missed. The edges' error also passes into the formation energies of charged states, and of those with a shallow or localised carrier.", "The remaining notes are on the crystal's structure and ground state.", "Only estimates put some other structures of this formula higher, so one may still be lower. They rest partly on a stored DFT result in ABINIT's r²SCAN, shifted by a fit to the scale of our DFT code's r²SCAN, and partly on a structure that a learned potential relaxed, and DFT didn't."]}, "run_times": {"this_property": ["Our DFT code, r²SCAN single point (40 atoms, 3×3×3 k-mesh): 9 s on 4 vCPUs (AMD EPYC).", "Our DFT code, HSE06 single point with band energies (40 atoms, 3×3×3 k-mesh, bands at 3 k-points): 2.1 min on 16 vCPUs (AMD EPYC).", "Our DFT code, r²SCAN single point with band energies (40 atoms, 4×4×4 k-mesh, bands at 4 k-points): 6 s on 16 vCPUs (AMD EPYC).", "Our DFT code, r²SCAN DFPT Γ-point phonons, permittivity and Born charges with their ground state (40 atoms, 3×3×3 k-mesh, further k-points of its own for the field's response): 77 s on 16 vCPUs (AMD EPYC).", "pydefect, finite-size charge corrections, 35 runs: 2 to 5 s each on 4 vCPUs, summing to 88 s.", "Its runs, timed or not, include those on the perfect crystal, and any on an element, but not those behind its hull of competing phases."]}}